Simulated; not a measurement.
{"film": "Mo3Si", "face": "Mo₃Si(110)", "precursor": "MoBr4", "co_reactants": ["SiH4", "H2"], "about": "A calculated cycle of thermal atomic layer deposition (ALD), in growth on one face of the film itself, so it says nothing of nucleation on another material. Its values are calculated, and use a measurement only where they say so. The precursor and the process may never have been tried, and volatility wasn't calculated. * marks an adsorbed species, (g) a gas and (s) a solid. Formulas show which atoms are joined, and no multiple bonds.", "caveat": "In rev-vdW-DF2's tests of this slab with Cl, CO and an adatom, a finer k-mesh than the energies' moved an energy of adsorption by up to 0.008 eV (0.5%), a wider cell (where the site was the same) by 0.005 eV (0.3%), and more held layers by 0.05 eV (3.1%), where the percentages are of those energies' mean size.", "series": ["Thermal ALD on Mo₃Si(110) with SiH4 and then H2, in which the metal's precursor changes", "Thermal ALD on Mo₃Si(110) from MoBr4, in which the co-reactant changes", "Thermal ALD from MoBr4 and SiH4 and then H2, in which the film or its face changes"], "conditions": "MoBr4 at 10 Pa for 2 s, then SiH4 at 100 Pa for 10 s, then H2 at 100 Pa for 10 s, each followed by 5 s in vacuum.", "method": {"slab": "The slab was cut from the crystal at rev-vdW-DF2's lattice (a = 4.891 Å), and is 6.7 Å thick, with its lowest 44% of atoms held and Si outermost. In rev-vdW-DF2 it had the lowest surface energy of 15 endings of 5 low-index faces that aren't polar, each in its smallest cell, at chemical potentials midway between those of the film's equilibria with its two neighbouring solids.", "dft": "Plane-wave PAW DFT in our DFT code. Each adsorbed fragment and each step was calculated alone on a slab about 11 to 14 Å wide. Learned potentials proposed poses and paths, and rev-vdW-DF2 gave the structures and the adsorbates' harmonic vibrations. r²SCAN+rVV10, optB88-vdW and RPBE are single points on those. optB88-vdW is close kin to rev-vdW-DF2, so their agreement shows little. RPBE has no dispersion, and can leave a molecule unbound on those structures, which acts as a false barrier to its landing, so its kinetics means little for bulky precursors.", "network": "The steps were listed by rule: the loss of each ligand, the scissions of small fragments, chosen transfers of H and of ligands, and the ways to volatile products. A step outside that list may be faster. A metal complex or silane that any of our cycles doses is taken only in the pose in which it lands, even where a step makes it on the face. Some have a form that is lower by 0.2 to about 2 eV, so such a step can be far too slow.", "rates": "Harmonic transition-state theory, on the adsorbates' own modes less a saddle's lowest, with those under 50 cm⁻¹ raised to that, and ideal gases with their full entropy. There's no tunnelling, and equivalent paths count once. Diffusion and a molecule's landing in its adsorbed state are assumed to have no barrier. An atom joins or leaves a solid, with no barrier, as a bare adatom. On a flat face a lone one usually lies well above the solid, so the last ligand may leave more easily at a real step or island. A metal atom can also do so with one of the face's O, as at a kink, and in a further run with one halogen. Either can give etching, which may or may not be real. Where DFT's layers of a compound film's own elements, or of Al or Zn, gather into islands, atoms also pass straight between those and the solids, which can speed etching as well as growth, though a step's values are a lone adatom's. Other atoms first have to leave theirs.", "simulation": "Our own mean-field rate equations, with 15 sites a nm² and nothing fitted to measurements, ran from the clean face for up to 100 cycles. Residues can go on building up for thousands, so even a growth that isn't marked as still changing may later fall, or stop. By-products never return, one with a metal, Si or B but no C or H leaves no faster than its vapour pressure in that functional allows (where it isn't also a reactant, and the calculated solids and 100 Pa of O2 can make it up; RPBE's is often many powers of ten above the others', and can give false etching), and the face keeps its structure. In a cycle, residues stay on top and block the face, and a solid that their chemical potentials favour is only noted. The precursor was also run by itself, on the steps that all its cycles on this face share, and once more with its metal's carbides, nitrides, oxides and phosphides free to grow and one atomic layer of the film within reach. Any carbon of its own can also become graphite, with no barrier, in a third such run, and in no other. In those three its own O, and its N except on a nitride, are crowded as its other fragments are. No other solid has a surface of its own, so the model can miss the growth of an oxide that ends a real window. The cycles ended sooner only where they repeated exactly, or were very slow to integrate. Any others are marked as still changing if their deposit varied by over 5% plus 0.005 atoms a nm² in the last 30, unless they swing. A swing's mean can depend on the time steps. The metal and each calculated compound of the film's two elements can grow, with no barrier to nucleation or to mixing, though a bare metal atom reaches a compound only through its pure solid, and one atomic layer of the earlier film can react in each cycle, or in the whole of a reactant's run by itself. Many windows rest on that depth. Si or B that nothing takes up stays adsorbed, so its dose limits itself by assumption. Bare foreign adatoms that are under 1e-20 a site name no solid, unless the face also holds islands of them, or bare carbon chains.", "crowding": "A fragment's binding weakens as in DFT's layers of it, or of one with the same two or more atoms other than H, and steeply beyond the densest, which a small cell can make too sharp for a large ligand. Any other, and NH3, is raised by the layer's spreading pressure times its van der Waals footprint, and if it's volatile by at most its binding. Any attraction in DFT's layers is left out, unless single atoms gather into islands. A gas with a calculated vapour pressure counts as volatile above 1e-4 Pa, a sharp switch that can itself start or stop the growth. Only this cycle's own layers lend their curves, so another cycle on this face may crowd the same fragment differently. A molecule that may lie on top of the layer takes almost no room, so one that evaporates slowly can pile up past a layer. A metal complex's saddle is raised as its reactants are, and any other by the mean of its two sides. There are no hydrogen bonds between unlike species, so NH3 and H2O are hindered too much. In 5678 of our rev-vdW-DF2 calculations of a fragment or a saddle in a layer of another, made after this rule was chosen, the mean rise was 0.52 eV, and 0.80 eV by this rule, whose mean error was 0.50 eV (77% of the rises' mean size). 40% of those layers were of O, CO, Cl or F, and 75% on pure metals. A full layer can jam, since a step's products need their whole size in it, which can give a false lack of growth. Growth can be very sensitive to those sizes: making one residue 7% smaller cut one cycle's a hundredfold, and giving fragments that differ only in H their own sizes, in place of one, moved some onsets by over 200 K, in several functionals alike. The model also assumes that H crowds only H, that bare metal atoms crowd only each other, that a co-reactant's own O, N, halogen, Si, B, Al or Zn species crowd only each other (but for O beside a halide or oxide precursor), and that all the rest crowd each other. In DFT's layers those groups do crowd each other. The assumption stands in for a real layer's defects and for reactions on top of it, so the groups' amounts can add up to more than a real face holds. One further run has a single group."}, "checks_against_measurements": ["This model missed our pass mark against published processes (70% of each outcome right, and temperatures within 50 K, better than guessing their median and 75% in order). So did an earlier version, whose cases guided its changes. It ran at its own doses, on flat faces, and is fitted to no case, but wasn't built blind to any. Growth counted, self-limited or not, at any temperature that the paper tried, unless one foreign solid stayed favoured. The figures are rev-vdW-DF2's. Its new cases are too few for a pass. Of 6 processes that grew the metal, it grew it in 3, but all of those are just old cases with one more dose. In 6 that grew an oxide or a nitride, it grew no metal, but nothing else either. For 7 precursors, its temperatures of decomposition were a mean 219 K from the published ones (42% of the absolute temperature; +162 K with its sign), or 120 K (23%; +40 K) if their carbon can become graphite, against 85 K for guessing their median. Many of the published ones are only upper bounds, and one is disputed. On the old cases, which are no test of the changes, it grew the metal in 19 of the 24 that did (RPBE in 4, and rev-vdW-DF2 in 2 if every adsorbate crowds every other), and wrongly in 3 of the 11 that didn't. It was off by 78 K (16%; +58 K) in 18 lowest reported temperatures of growth, against 47 K for guessing, and by 267 K (50%; +255 K) in 8 of decomposition, or 126 K (24%; +37 K) with graphite, against 86 K. Temperatures outside 50 to 650 °C count as those ends, and without graphite 9 of the 15 precursors didn't decompose below 650 °C. Most of the processes that grew the metal burn the ligands of Ru, Rh or Ir, and none confirms the model's growth from a chloride, or of a silicide or an aluminide.", "Against the tabulated enthalpies of 26 whole reactions of 12 precursors (halides, carbonyls and RuO₄), for each molecule of precursor, the mean absolute error was 1.57 eV (47% of the mean size) in rev-vdW-DF2, 1.59 (47%) in r²SCAN+rVV10, 1.94 (57%) in optB88-vdW and 1.76 (52%) in RPBE. Every one was too far uphill in every method, so the methods' spread doesn't show this error. VASP repeated three of them in all but RPBE, and was a further 0.05 to 0.36 eV uphill (2% to 13% of the error). In rev-vdW-DF2, 93 differences between them of over 0.3 eV (5.1 on average) were 15% off, and 95% had the right sign. So rev-vdW-DF2 missed our pass mark (0.5 eV and 15%). For 3 that burn two precursors' ligands, the mean absolute error was 5.53 eV (8.9% of the mean size) in rev-vdW-DF2, 4.46 (7.1%) in r²SCAN+rVV10, 5.67 (9.1%) in optB88-vdW and 4.88 (7.8%) in RPBE. So rev-vdW-DF2 missed our pass mark (the same).", "Against 15 barriers of small molecules on Ru, Rh, Ir and NiAl, derived from measurements (three are those of functionals that match molecular beams, one of them RPBE), the mean absolute error was 0.41 eV (46% of the mean size) in rev-vdW-DF2, 0.50 (55%) in r²SCAN+rVV10, 0.35 (39%) in optB88-vdW and 0.16 (18%) in RPBE. On average rev-vdW-DF2 put the 7 from the gas 0.56 eV (77%) too low, the 5 splittings on the surface 0.29 eV (31%) too low and the 3 recombinations 0.28 eV (22%) too high. In rev-vdW-DF2, 29 differences between them of over 0.2 eV (0.87 on average) were 58% off, and 86% had the right sign. So rev-vdW-DF2 missed our pass mark (0.2 eV and 25%, with differences under 50% off and 85% right in sign). RPBE met it. Trends between faces are barely tested. No measured case had a halogen, a precursor or a large ligand, or was on Mo or a silicide.", "Against 9 binding energies of H, O and small molecules on Ru, Rh and Ir, derived from measurements, the mean absolute error was 0.33 eV (29% of the mean size) in rev-vdW-DF2, 0.49 (43%) in r²SCAN+rVV10, 0.33 (29%) in optB88-vdW and 0.29 (25%) in RPBE. In rev-vdW-DF2, all of them were too strong. RPBE's error is mostly that of NH₃ and two alkanes, which it binds too weakly or not at all. In rev-vdW-DF2, 7 differences between them of over 0.2 eV (0.61 on average) were 25% off, and 100% had the right sign. So rev-vdW-DF2 missed our pass mark (0.2 eV and 25%, with differences under 50% off and 85% right in sign). Trends between faces are barely tested. No measured case had a halogen, a precursor or a large ligand, or was on Mo or a compound."], "this_network": {"fragments": 25, "steps": {"with a saddle": 30, "with an estimated top": 3, "dropped, since a fragment of theirs falls apart by itself": 1, "left out for want of a value": 1}, "layers": 6, "left_out": ["SiBr* + H* → HBr* + Si*"]}, "how_steps_are_given": "Each functional's list is the reaction energy and the barrier (electronic, in eV), and log10 of the rate constant per second at 200, 300 and 400 °C. All are for the bare face, and count from reactants that lie apart, so crowding changes them. A rate is the constant times each reactant's coverage, and a landing's is for one site at its dose's pressure. The bonds and the prefactor are rev-vdW-DF2's, and the prefactor goes with the electronic barrier at 300 °C. The lists of fastest steps rank only scissions, chosen transfers and desorption, and not additions or most other reverse steps, which may be faster.", "cycle": {"simulation": "rev-vdW-DF2's at 225 °C", "outcome": "self-limited growth, off the film's composition; a dose converts or removes nearly all of the main solid within reach, so the amounts may depend on that assumed depth", "its last cycle's balance for each Mo atom, to two figures, without traces but with side reactions, which an endless supply of gas can make huge": "MoBr4(g) + 3.7 SiH4(g) → MoSi2(s) + 0.34 SiBr4(g) + 1.2 SiBr2(g) + 0.087 SiH3Br(g) + 7.1 H2(g) + 0.079 HBr(g)", "route": "One closed route along that cycle's net flows, for one unit of MoSi2. Others run beside it, so its net reaction needn't be the balance. On balance this route takes up no H2.", "net": {"reaction": "MoBr4(g) + 4 SiH4(g) → MoSi2(s) + 2 SiBr2(g) + 8 H2(g)", "electronic energy, and free energy at 200, 300 and 400 °C with each gas at 1 bar, in eV": {"rev-vdW-DF2": [-1.43, -4.36, -4.91, -5.47], "r²SCAN+rVV10": [-0.5, -3.43, -3.98, -4.54], "optB88-vdW": [-0.75, -3.68, -4.23, -4.79], "RPBE": [-0.62, -3.55, -4.1, -4.66]}, "agreement": "The functionals agree on the sign at 300 °C, where they differ by up to 0.93 eV, or 22% of its mean size.", "by_other_methods": {"about": "Enthalpy at 298 K, partly from measurement. The gases and the solid's free atoms are in each method, in Gaussians, with rev-vdW-DF2's vibrations. The atoms condense by their elements' measured enthalpies of sublimation (CRC Handbook, 2000), and a compound forms from its elements in rev-vdW-DF2. It has no spin–orbit coupling, whose lowering of a heavy atom would put deposition further downhill. No rate or simulation uses it. Against the tabulated enthalpies of 12 reductions of gaseous halides and oxides by H₂, the mean absolute error was 0.46 eV (20% of the mean size) in ωB97M-V, 0.55 (23%) in ωB97M(2) and 0.35 (15%) in CCSD(T). So ωB97M-V missed our pass mark (0.5 eV and 15%). On the 26 reactions by which the slabs' methods were checked, the mean absolute error was 0.72 eV (21% of the mean size) in ωB97M-V, 0.85 (25%) in ωB97M(2) and 0.32 (9.4%) in CCSD(T). On the 3 that burn ligands, the mean absolute error was 1.68 eV (2.7% of the mean size) in ωB97M-V, 1.68 (2.7%) in ωB97M(2) and 0.32 (2.1%) in CCSD(T) (on the 1 that gave a value). No scored case had Rh or Ir.", "enthalpy_at_25_°C_eV": {"CCSD(T)": -2.19, "ωB97M-V": -2.22, "ωB97M(2)": -1.73}}}, "doses": [{"dose": "MoBr4", "sum": "13/7 MoSi2(s) + MoBr4(g) → 4/7 Mo5Si3(s) + 2 SiBr2(g)", "steps": [{"step": "MoBr4(g) → MoBr4*", "rev-vdW-DF2": [-3.6, 0.0, 3.6, 3.6, 3.5], "r²SCAN+rVV10": [-3.33, 0.0, 3.6, 3.6, 3.5], "optB88-vdW": [-3.52, 0.0, 3.6, 3.6, 3.5], "RPBE": [-1.73, 0.0, 3.6, 3.6, 3.5]}, {"step": "MoBr4* → MoBr3* + Br*, with no saddle by assumption", "note": "Many starts of MoBr4* fell apart as they relaxed on the learned potential PET-MAD, so the simulation lets it split and rejoin with no saddle, beside any path that has one. DFT didn't test that.", "reaction_energy_eV": {"rev-vdW-DF2": -0.58, "r²SCAN+rVV10": -0.58, "optB88-vdW": -0.52, "RPBE": -0.5}}, {"step": "MoBr3* → MoBr2* + Br*", "rev-vdW-DF2": [0.01, 0.18, 10.6, 10.9, 11.1], "r²SCAN+rVV10": [0.03, 0.22, 10.1, 10.5, 10.8], "optB88-vdW": [0.02, 0.16, 10.8, 11.1, 11.3], "RPBE": [-0.09, 0.12, 11.2, 11.4, 11.6], "bonds_at_the_saddle": "Mo–Br 4.12 Å", "log10_prefactor": 12.5}, {"step": "MoBr2* → MoBr* + Br*", "rev-vdW-DF2": [0.3, 0.4, 8.6, 9.3, 9.9], "r²SCAN+rVV10": [0.32, 0.45, 8.0, 8.9, 9.4], "optB88-vdW": [0.3, 0.37, 8.8, 9.5, 10.0], "RPBE": [0.06, 0.22, 10.4, 10.9, 11.2], "bonds_at_the_saddle": "Mo–Br 3.88 Å", "log10_prefactor": 12.8}, {"step": "MoBr* → Mo* + Br*", "rev-vdW-DF2": [0.85, 0.85, 3.4, 5.0, 6.1], "r²SCAN+rVV10": [0.94, 0.96, 2.2, 4.0, 5.3], "optB88-vdW": [0.87, 0.87, 3.2, 4.9, 6.0], "RPBE": [1.0, 1.03, 1.5, 3.4, 4.8], "bonds_at_the_saddle": "Mo–Br 4.01 Å", "log10_prefactor": 12.5}, {"step": "Mo* → Mo(s)", "reaction_energy_eV": {"rev-vdW-DF2": -1.19, "r²SCAN+rVV10": -1.27, "optB88-vdW": -1.19, "RPBE": -1.09}}, {"step": "SiBr2* → SiBr2(g)", "times": "2", "rev-vdW-DF2": [2.52, 2.52, -8.6, -4.1, -1.0], "r²SCAN+rVV10": [2.8, 2.8, -11.6, -6.6, -3.2], "optB88-vdW": [2.47, 2.47, -8.1, -3.7, -0.7], "RPBE": [1.73, 1.73, -0.3, 2.7, 4.8], "log10_prefactor": 18.0}, {"step": "SiBr* + Br* → SiBr2*", "times": "2", "rev-vdW-DF2": [0.09, 0.34, 9.1, 9.7, 10.2], "r²SCAN+rVV10": [0.12, 0.45, 7.9, 8.8, 9.4], "optB88-vdW": [0.05, 0.31, 9.5, 10.0, 10.4], "RPBE": [0.13, 0.42, 8.2, 9.0, 9.6], "bonds_at_the_saddle": "Br–Si 2.94 Å", "log10_prefactor": 12.7}, {"step": "5/7 MoSi2(s) → 1/7 Mo5Si3(s) + Si*", "times": "4", "reaction_energy_eV": {"rev-vdW-DF2": 0.2, "r²SCAN+rVV10": 0.25, "optB88-vdW": 0.17, "RPBE": 0.26}}, {"step": "1/2 Mo(s) + Si* → 1/2 MoSi2(s)", "times": "2", "reaction_energy_eV": {"rev-vdW-DF2": -0.33, "r²SCAN+rVV10": -0.4, "optB88-vdW": -0.3, "RPBE": -0.4}}, {"step": "Br* + Si* → SiBr*", "times": "2", "rev-vdW-DF2": [0.27, 0.46, 7.4, 8.3, 8.9], "r²SCAN+rVV10": [0.21, 0.51, 6.9, 7.9, 8.5], "optB88-vdW": [0.2, 0.42, 7.8, 8.6, 9.2], "RPBE": [-0.01, 0.41, 7.9, 8.7, 9.2], "bonds_at_the_saddle": "Si–Br 2.46 Å", "log10_prefactor": 12.3}]}, {"dose": "SiH4", "sum": "4/7 Mo5Si3(s) + 4 SiH4(g) → 20/7 MoSi2(s) + 8 H2(g)", "steps": [{"step": "SiH4(g) → SiH4*", "times": "4", "rev-vdW-DF2": [-1.39, 0.0, 5.2, 5.1, 5.1], "r²SCAN+rVV10": [-1.52, 0.0, 5.2, 5.1, 5.1], "optB88-vdW": [-1.25, 0.0, 5.2, 5.1, 5.1], "RPBE": [-0.84, 0.0, 5.2, 5.1, 5.1]}, {"step": "SiH4* → SiH3* + H*", "times": "4", "rev-vdW-DF2": [0.13, 0.2, 11.7, 12.0, 12.2], "r²SCAN+rVV10": [0.06, 0.23, 11.3, 11.7, 12.0], "optB88-vdW": [0.25, 0.25, 10.9, 11.4, 11.7], "RPBE": [0.23, 0.23, 11.1, 11.5, 11.9], "bonds_at_the_saddle": "Si–H 2.41 Å", "log10_prefactor": 13.8}, {"step": "SiH3* → SiH2* + H*", "times": "4", "rev-vdW-DF2": [0.09, 0.1, 11.9, 12.1, 12.3], "r²SCAN+rVV10": [0.13, 0.13, 11.4, 11.7, 12.0], "optB88-vdW": [0.1, 0.1, 11.8, 12.0, 12.2], "RPBE": [0.14, 0.14, 11.3, 11.6, 11.9], "bonds_at_the_saddle": "Si–H 2.32 Å", "log10_prefactor": 13.0}, {"step": "SiH2* → SiH* + H*", "times": "4", "rev-vdW-DF2": [0.23, 0.23, 10.7, 11.2, 11.5], "r²SCAN+rVV10": [0.19, 0.19, 11.1, 11.5, 11.8], "optB88-vdW": [0.29, 0.29, 10.1, 10.6, 11.1], "RPBE": [0.28, 0.28, 10.1, 10.7, 11.1], "bonds_at_the_saddle": "Si–H 2.43 Å", "log10_prefactor": 13.2}, {"step": "SiH* → Si* + H*", "times": "4", "rev-vdW-DF2": [0.02, 0.29, 10.3, 10.8, 11.1], "r²SCAN+rVV10": [0.04, 0.39, 9.2, 9.9, 10.3], "optB88-vdW": [0.14, 0.35, 9.6, 10.2, 10.6], "RPBE": [0.16, 0.37, 9.5, 10.1, 10.5], "bonds_at_the_saddle": "Si–H 1.86 Å", "log10_prefactor": 13.3}, {"step": "1/7 Mo5Si3(s) + Si* → 5/7 MoSi2(s)", "times": "4", "reaction_energy_eV": {"rev-vdW-DF2": -0.2, "r²SCAN+rVV10": -0.25, "optB88-vdW": -0.17, "RPBE": -0.26}}, {"step": "2 H* → H2*", "times": "8", "rev-vdW-DF2": [-0.2, 0.04, 13.0, 13.1, 13.1], "r²SCAN+rVV10": [-0.16, 0.1, 13.0, 13.1, 13.1], "optB88-vdW": [-0.27, 0.0, 13.0, 13.1, 13.1], "RPBE": [-0.3, 0.0, 13.0, 13.1, 13.1], "bonds_at_the_saddle": "H–H 1.39 Å", "log10_prefactor": 13.4}, {"step": "H2* → H2(g)", "times": "8", "rev-vdW-DF2": [0.38, 0.38, 11.6, 12.2, 12.5], "r²SCAN+rVV10": [0.45, 0.45, 10.9, 11.5, 12.0], "optB88-vdW": [0.32, 0.32, 12.2, 12.6, 12.9], "RPBE": [0.16, 0.16, 13.0, 13.1, 13.1], "log10_prefactor": 15.5}]}]}, "competing_reactions": {"fastest_steps_of_each_reactant_and_ligand": {"MoBr4*": [{"step": "MoBr4* → MoBr3* + Br*, with no saddle by assumption", "values": "as above"}, {"step": "MoBr4* → MoBr3* + Br*", "rev-vdW-DF2": [-0.58, 0.17, 11.0, 11.3, 11.6], "r²SCAN+rVV10": [-0.58, 0.17, 11.0, 11.3, 11.5], "optB88-vdW": [-0.52, 0.23, 10.4, 10.8, 11.1], "RPBE": [-0.5, 0.31, 9.5, 10.0, 10.4], "bonds_at_the_saddle": "Mo–Br 2.91 Å", "log10_prefactor": 12.8}, {"step": "MoBr4* + Si* → MoBr3* + SiBr*", "rev-vdW-DF2": [-0.31, 0.48, 7.5, 8.5, 9.1], "r²SCAN+rVV10": [-0.37, 0.53, 7.1, 8.1, 8.8], "optB88-vdW": [-0.32, 0.45, 7.9, 8.8, 9.4], "RPBE": [-0.51, 0.42, 8.2, 9.0, 9.6], "bonds_at_the_saddle": "Mo–Br 3.81 Å, Br–Si 2.80 Å", "log10_prefactor": 12.7}, {"step": "MoBr4* → MoBr4(g)", "rev-vdW-DF2": [3.6, 3.6, -18.9, -12.4, -7.8], "r²SCAN+rVV10": [3.33, 3.33, -16.0, -10.0, -5.8], "optB88-vdW": [3.52, 3.52, -18.0, -11.7, -7.2], "RPBE": [1.73, 1.73, 1.1, 4.1, 6.2], "log10_prefactor": 19.3}], "SiH4*": [{"step": "SiH4* → SiH3* + H*", "values": "as above"}, {"step": "SiH4* → SiH4(g)", "rev-vdW-DF2": [1.39, 1.39, 2.0, 4.5, 6.2], "r²SCAN+rVV10": [1.52, 1.52, 0.7, 3.4, 5.3], "optB88-vdW": [1.25, 1.25, 3.5, 5.7, 7.3], "RPBE": [0.84, 0.84, 8.0, 9.4, 10.4], "log10_prefactor": 16.8}, {"step": "SiH4* + Br* → SiH3* + HBr*", "rev-vdW-DF2": [1.11, 1.42, -1.3, 1.2, 3.0], "r²SCAN+rVV10": [1.09, 1.56, -2.7, 0.1, 2.0], "optB88-vdW": [1.19, 1.4, -1.1, 1.4, 3.1], "RPBE": [1.1, 1.3, 0.0, 2.3, 3.9], "bonds_at_the_saddle": "Si–H 2.14 Å, H–Br 1.60 Å", "log10_prefactor": 13.7}], "H2*": [{"step": "H2* → H2(g)", "values": "as above"}, {"step": "H2* → 2 H*", "rev-vdW-DF2": [0.2, 0.24, 10.7, 11.1, 11.3], "r²SCAN+rVV10": [0.16, 0.26, 11.1, 11.4, 11.6], "optB88-vdW": [0.27, 0.27, 9.9, 10.4, 10.7], "RPBE": [0.3, 0.3, 9.7, 10.2, 10.6], "bonds_at_the_saddle": "H–H 1.39 Å", "log10_prefactor": 13.2}, {"step": "H2* + Br* → HBr* + H*", "rev-vdW-DF2": [1.18, 1.18, 1.1, 3.3, 4.9], "r²SCAN+rVV10": [1.19, 1.23, 0.7, 2.9, 4.5], "optB88-vdW": [1.22, 1.22, 0.6, 2.9, 4.6], "RPBE": [1.17, 1.17, 1.2, 3.4, 4.9], "bonds_at_the_saddle": "H–H 4.16 Å, H–Br 1.45 Å", "log10_prefactor": 13.7}]}, "the_precursor_alone": {"about": "One dose and purge of the precursor on the clean face at 400 °C, in rev-vdW-DF2's simulation.", "gases_given_off_less_taken_up_per_nm2": {"MoBr4(g)": -6.1, "SiBr4(g)": 3.8, "Br2(g)": 1.0, "MoBr3(g)": 0.0093, "Br(g)": 0.0078}, "left_on_each_nm2": {"Br*": 3.0, "MoBr3*": 1.3, "MoBr2*": 0.17}, "doubt": "For its gases to leave at 400 °C, the model's crowding has to weaken their binding: Br2's by at least 1.2 eV. On a real face they may stay, or react in another way.", "one_of_its_routes": "MoBr4(g) → MoBr3* + Br*", "steps": [{"step": "MoBr4(g) → MoBr4*", "values": "as above"}, {"step": "MoBr4* → MoBr3* + Br*, with no saddle by assumption", "values": "as above"}]}, "by_thermodynamics": {"about": "Each reactant's most favourable overall reaction by itself or with the film, whatever its rate, among the calculated solids and this network's gases, by rev-vdW-DF2's free energy at 300 °C.", "MoBr4": {"reaction": "1/5 Mo3Si(s) + MoBr4(g) → 8/5 MoBr2(s) + 1/5 SiBr4(g)", "electronic energy, and free energy at 200, 300 and 400 °C with each gas at 1 bar, in eV": {"rev-vdW-DF2": [-2.24, -1.24, -1.04, -0.85], "r²SCAN+rVV10": [-2.16, -1.15, -0.96, -0.76], "optB88-vdW": [-2.36, -1.35, -1.16, -0.96], "RPBE": [-0.94, 0.06, 0.26, 0.45]}, "agreement": "The functionals disagree on the sign at 300 °C, where they differ by up to 1.42 eV, or 166% of its mean size."}, "SiH4": {"reaction": "5/4 Mo3Si(s) + SiH4(g) → 3/4 Mo5Si3(s) + 2 H2(g)", "electronic energy, and free energy at 200, 300 and 400 °C with each gas at 1 bar, in eV": {"rev-vdW-DF2": [-0.94, -1.47, -1.57, -1.67], "r²SCAN+rVV10": [-0.94, -1.47, -1.57, -1.67], "optB88-vdW": [-0.76, -1.29, -1.38, -1.49], "RPBE": [-0.76, -1.28, -1.38, -1.49]}, "agreement": "The functionals agree on the sign at 300 °C, where they differ by up to 0.19 eV, or 13% of its mean size."}, "H2": "none"}, "decomposition_in_the_gas": {"method": "Single points in Gaussian bases in our DFT code, on PBE0-D3(BJ) structures, for the single steps that a search with the learned potential OrbMol-v2 found likeliest. Saddles have transition-state theory's rates, and bonds that break without one a ceiling, from rejoining at every collision. The rates are for 10 Pa of the vapour in 100 Pa of N2, and are forward ones alone, so less is lost where the products rejoin. Surfaces, chains and routes of several steps aren't counted, and can be far faster. Against 5 measured rates of silanes' and aluminium alkyls' eliminations at high pressure, the rates were off by a mean factor of 18.1 in ωB97M-V, 19.8 in PBE0-D3(BJ) and 86.0 in r²SCAN-D4. As free-energy barriers, in ωB97M-V, 8 differences between them of over 0.2 eV (0.68 on average) were 29% off, and 100% had the right sign. So ωB97M-V missed our pass mark (tenfold, with differences under 50% off and 85% right in sign). No transition metal's rate was checked, nor the slowing at low pressure. These rates aren't in the simulation.", "MoBr4": {"fastest_at_400_°C": "MoBr4 → MoBr3 + Br", "log10 of a ceiling on the calculated channels' forward rate per second at 200, 300 and 400 °C": {"ωB97M-V": [-12.1, -7.7, -4.7], "PBE0-D3(BJ)": [-14.4, -9.6, -6.3], "r²SCAN-D4": [-16.7, -11.4, -7.8], "ωB97M(2)": [-14.8, -9.8, -6.5], "CCSD(T)": [-13.7, -9.0, -5.8]}}, "SiH4": {"fastest_at_400_°C": "SiH4 → SiH2 + H2", "doubts": ["This molecule is one of the check's. At 837 °C and high pressure, ωB97M-V's rate for single molecules is 7.4 times too slow."], "log10 of the calculated channels' forward rate per second at 200, 300 and 400 °C": {"ωB97M-V": [-13.9, -9.4, -6.3], "PBE0-D3(BJ)": [-14.8, -10.2, -6.9], "r²SCAN-D4": [-15.2, -10.5, -7.2], "ωB97M(2)": [-14.9, -10.2, -7.0], "CCSD(T)": [-14.4, -9.8, -6.7]}}, "H2": {"fastest_at_400_°C": "H2 → 2 H", "log10 of a ceiling on the calculated channels' forward rate per second at 200, 300 and 400 °C": {"ωB97M-V": [-39.8, -31.6, -25.8], "PBE0-D3(BJ)": [-38.0, -30.1, -24.5], "r²SCAN-D4": [-39.4, -31.3, -25.6], "ωB97M(2)": [-39.8, -31.6, -25.8], "CCSD(T)": [-40.2, -31.9, -26.1]}}}}, "simulated_growth": {"about": "Simulated every 25 °C. Growth is the metal's atoms a nm² in the last cycle, and counts from 0.15. It's unlimited, as in chemical vapour deposition, if it's over 30 or if a dose of the precursor by itself still deposits over a quarter as much after 200 to 1,900 s of it, on the shared steps, which lack any traps or routes that this cycle's add. That deposit may then still be changing, by tenfold or more. What one reactant deposits otherwise is named at about that share, and etching is a net loss of the metal. Such rates assume an endless supply of gas. Self-limited growth needn't be saturated, since the cycle may clear the residues that stop a reactant by itself. A window is where growth is self-limited, the metal's share of the deposit is within 9 at.% of the film's, the precursor doesn't go on depositing with its residues, and no foreign solid is named. One is named only if it's favoured at the end of every dose (in unlimited growth, of the precursor's), among the elements and the incomplete set of compounds, nearly all binary, that were calculated. The face also has to hold over one atom a nm² of each of its foreign elements, even if only in whole ligands, so a solid may be favoured within a window too. Of several, the one that gains most for each of its atoms is named, though another may be more stable. Where the cycles swing, and no solid passes that test in all of them, one that passes it in over half of them is named. All four functionals put every checked deposition from a halide, a carbonyl or RuO4 too far uphill, by about half of its enthalpy's mean size, so a lack of growth, or etching, may be false even where they agree.", "doubt": "Any metal from the precursor by itself grows at this compound face's rates, though it would soon cover the face, so such growth may be false. MoBr3 leaves as fast as its vapour pressure in the model allows at 400 °C in r²SCAN+rVV10. That rate is an upper bound, and the pressure can be several powers of ten off, so any etching, onset or end of growth there is unsure. In rev-vdW-DF2 at 225 to 400 °C a dose converts or removes nearly all of the main solid in the one layer within reach, so with a deeper reach it might go on.", "rev-vdW-DF2": {"°C": [100, 150, 200, 250, 300, 350, 400], "Mo in a cycle": [5.6, 6.1, 8.8, 16, 21, 22, 22], "Si in a cycle": [11, 12, 18, 33, 42, 45, 44], "Mo from the precursor alone": [0.0095, 0, 0.0078, 0, 0.013, 0.091, 0.5]}, "r²SCAN+rVV10": {"outcomes": {"50 °C": "no growth of Mo3Si", "75 to 275 °C": "self-limited growth, off the film's composition", "300 to 650 °C": "self-limited growth, off the film's composition; a dose converts or removes nearly all of the main solid within reach, so the amounts may depend on that assumed depth"}, "°C": [100, 150, 200, 250, 300, 350, 400], "Mo in a cycle": [0.97, 3.9, 5.7, 8.1, 17, 23, 27], "Si in a cycle": [1.9, 7.9, 11, 16, 34, 47, 53], "Mo from the precursor alone": [0, 0, 0, 0.0055, 0, 0, -0.011], "at_50_°C_where_the_cycles_give_no_growth": {"left_on_each_nm2": {"Si*": 18, "MoBr2*": 2.5, "MoBr3*": 0.59, "MoBr*": 0.23}, "most_limiting_step": "MoBr* → Mo* + Br*, in the dose and purge of SiH4. Its barrier on the bare face is 0.96 eV. Made ten times faster both ways, it raises the growth a few cycles later from 0.043 to 0.097, the most of 15 tried that pile up no residue. Over the last 20 of 200 more cycles the mean growth is 0.096 with that haste, and 0.043 without. It makes a bare adatom, which real growth may not need."}}, "optB88-vdW": {"outcomes": {"50 to 175 °C": "self-limited growth, off the film's composition", "200 to 550 °C": "self-limited growth, off the film's composition; a dose converts or removes nearly all of the main solid within reach, so the amounts may depend on that assumed depth", "575 to 650 °C": "unlimited growth, off the film's composition; a dose converts or removes nearly all of the main solid within reach, so the amounts may depend on that assumed depth"}, "°C": [100, 150, 200, 250, 300, 350, 400], "Mo in a cycle": [5.4, 6.1, 11, 14, 20, 21, 20], "Si in a cycle": [11, 12, 21, 29, 40, 41, 41], "Mo from the precursor alone": [0.013, 0.0063, 0.0054, 0, 0, 0.011, 0.073]}, "RPBE": {"outcomes": {"50 °C": "no growth of Mo3Si", "75 to 150 °C": "self-limited growth, off the film's composition", "175 to 475 °C": "self-limited growth, off the film's composition; a dose converts or removes nearly all of the main solid within reach, so the amounts may depend on that assumed depth", "500 to 650 °C": "etching; a dose converts or removes nearly all of the main solid within reach, so the amounts may depend on that assumed depth"}, "°C": [100, 150, 200, 250, 300, 350, 400], "Mo in a cycle": [2.4, 6.1, 8.2, 9.8, 9.8, 9.3, 8.7], "Si in a cycle": [4.9, 12, 16, 20, 20, 18, 17], "Mo from the precursor alone": [0.028, 0, 0, 0, -0.038, "etches all within reach", "etches all within reach"], "where_the_layer_swings_from_cycle_to_cycle_so_that_the_last_ones'_mean_is_given": "75 °C", "at_50_°C_where_the_cycles_give_no_growth": {"left_on_each_nm2": {"SiBr*": 5.5, "MoBr*": 5.2, "Si*": 1.4, "MoBr2*": 0.057}}}, "rev-vdW-DF2, if every adsorbate crowds every other": {"50 to 75 °C": "no growth of Mo3Si", "100 to 225 °C": "self-limited growth, off the film's composition", "250 to 475 °C": "self-limited growth, off the film's composition; a dose converts or removes nearly all of the main solid within reach, so the amounts may depend on that assumed depth", "500 to 625 °C": "unlimited growth, off the film's composition; a dose converts or removes nearly all of the main solid within reach, so the amounts may depend on that assumed depth", "650 °C": "unlimited growth, off the film's composition"}, "rev-vdW-DF2, if a metal atom can join or leave the film with one halogen, as at a kink": {"50 to 75 °C": "self-limited growth, off the film's composition", "100 to 475 °C": "self-limited growth, off the film's composition; a dose converts or removes nearly all of the main solid within reach, so the amounts may depend on that assumed depth", "500 to 650 °C": "unlimited growth, off the film's composition; a dose converts or removes nearly all of the main solid within reach, so the amounts may depend on that assumed depth"}}, "one_simulated_cycle": {"about": "Cycle 4 of rev-vdW-DF2's simulation at 225 °C, on each nm². Only the largest amounts are given.", "doses": [{"dose": "MoBr4", "gases_given_off_less_taken_up": {"MoBr4(g)": -13, "SiBr2(g)": 11, "SiBr4(g)": 4.5}, "left_after_its_purge": {"SiBr3*": 3.1, "MoBr3*": 2.0, "Br*": 1.7}, "change_in_solids": {"MoSi2(s)": -5.0, "Mo5Si3(s)": 2.7, "Mo3Si(s)": 0.95}}, {"dose": "SiH4", "gases_given_off_less_taken_up": {"H2(g)": 94, "SiH4(g)": -48, "SiBr2(g)": 4.7, "SiH3Br(g)": 1.1, "SiH2Br2(g)": 0.4, "SiBr4(g)": 0.011}, "left_after_its_purge": {"Si*": 18, "Br*": 5.7}, "change_in_solids": {"MoSi2(s)": 18, "Mo5Si3(s)": -2.7, "Mo3Si(s)": -0.95}}, {"dose": "H2", "gases_given_off_less_taken_up": {"HBr(g)": 1.0, "H2(g)": -0.52, "SiBr2(g)": 0.05}, "left_after_its_purge": {"Si*": 18, "Br*": 4.5}, "change_in_solids": {}}]}, "simulated_window_up_to_400_°C": {"rev-vdW-DF2": "none", "r²SCAN+rVV10": "none", "optB88-vdW": "none", "RPBE": "none", "agreement": "No functional has one.", "rev-vdW-DF2, if every adsorbate crowds every other": "none", "rev-vdW-DF2, if the steps whose tops weren't found have no barrier": "none", "rev-vdW-DF2, if a metal atom can join or leave the film with one halogen, as at a kink": "none", "self-limited growth, without the window's other conditions": {"rev-vdW-DF2": "50 to 400 °C", "r²SCAN+rVV10": "75 to 400 °C", "optB88-vdW": "50 to 400 °C", "RPBE": "75 to 400 °C"}}}